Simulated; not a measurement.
{"material": "amorphous SiO₂/largely crystalline HfO₂ with an oxide layer of 50% Nb and 50% Tb", "family": "dipole layers between amorphous silica and largely crystalline hafnia", "design": {"dopant": "Nb", "codopant": "Tb", "share": 50}, "added_cations_1e14_per_cm2": {"Nb": 3.63, "Tb": 3.63}, "method": "Learned potentials made this structure. NEP89 quenched the two films, and PET-MAD relaxed them, and then, with every mass set to 25 u, melted the middle of the stack at 5000 K, held it at 3200 K for 4.5 ps, cooled it to 1400 K in 9 ps and then to 100 K, and relaxed it. r²SCAN in our DFT code at 500 eV (PAW, Γ point, dipole correction) then relaxed it for up to 12 steps, towards 0.12 eV/Å. Atoms tagged 0 stayed where the potentials put them, and those tagged 2 moved as one body. The undoped stacks' and crystalline oxides' values were calculated beforehand in our DFT code, with the same PAW files. A threshold shift is the vacuum step of a blank, which is the same stack with a layer of HfO₂, less this stack's. The learned potential is poor for open 4f shells, so it melted Y in place of Tb, and only the DFT relaxation tells the two apart. There Tb is trivalent, with its 4f electrons held in the core, so their levels are left out of the gap.", "check_against_measurements": "This method missed its check: for six elements, differences between mean shifts were 0.32 V off, where 0.25 was allowed and predicting no change gives 0.44. That supports a large change's direction, and not its size. The other quantities are unchecked. No measured shift was compared for Nb. No measured shift was compared for Tb.", "limits": "There is no silicon channel, gate metal or fixed charge, and the layer was put at the interface by hand. The potentials have no explicit long-range electrostatics. PET-MAD's energies favour large dipoles more than r²SCAN's do, so it probably exaggerates differences between layers. The slab's free faces can set its gap. The melt's height is fixed by an assumed volume for each oxide, which the added thickness mostly repeats.", "note": "This is one small glass. Its step scatters from glass to glass by 0.6 to 1.2 V, depending on the layer, so only the mean of many is a prediction. A state's shares are as our DFT code divides it among the atoms, and another division would give other shares.", "caution": "Some of these results are doubtful; see the notes after them.", "zero_of_the_shifts": "The blank only adds HfO₂ to HfO₂, which should shift nothing, yet its vacuum step lies 0.26 ± 0.05 V from that of the stack with no layer, for an unknown cause. So the zero of these shifts is unsure by about that much, and those from the blank were mostly more negative than the measured ones. This layer's mean shift is negative from the blank and positive from the stack with no layer, so the calculation doesn't show which way it moves a threshold.", "threshold_shift_of_all_cells_V": {"mean": -0.138, "standard_error": 0.072, "cells": 128, "mean_from_the_stack_with_no_layer": 0.127}, "r2SCAN": {"vacuum_step_hafnia_less_silica_eV": -2.31, "slab_gap_eV": 2.527, "highest_filled_state_shares": {"O": 0.93, "Si": 0.03, "Hf": 0.0, "Nb": 0.0, "Tb": 0.04}, "lowest_empty_state_shares": {"O": 0.32, "Si": 0.0, "Hf": 0.07, "Nb": 0.61, "Tb": 0.0}, "threshold_shift_V": 0.48, "largest_force_left_eV_per_angstrom": 0.097, "dopants": {"Nb": {"effective_coordination_number": 5.38, "oxygen_bond_angstrom": 1.969, "share_of_its_oxygens_on_Si": 0.0, "share_of_its_oxygens_on_Hf": 1.0}, "Tb": {"effective_coordination_number": 5.2, "oxygen_bond_angstrom": 2.289, "share_of_its_oxygens_on_Si": 0.56, "share_of_its_oxygens_on_Hf": 0.56}}, "Si_O_Si_bridges": 43, "oxygens_on_one_Si": 10, "O_O_bonds": 0}, "structure_from_the_learned_potentials": {"cell_angstrom": [10.5, 10.5, 29.0], "elements": "O O Si O O Si O O O O Si Si O Si O O Si Si Si O Si O O O Si Si O O O O Si Si O O O O Si O O O O O Si O Si Si O Si O O O O Si O O O O O O O O Si O Si Si Si O O Si O O O O O Hf O O O O O O Hf Hf Hf Hf O Hf Hf O O O O O O O Hf O Hf O O O O O O Hf O Hf Hf O O Hf O Hf O O O O O Hf Hf Hf O O Hf O O O Hf O O O Hf Hf O O Hf O O O O Hf Hf O O O O Nb O O Tb Nb O O O Nb O Tb O O O O Nb O O O O Tb Tb", "tags": "100111001101111001110010100101000110100000010100001100010110011111110101211221212111122111112222212112211222112221221111111122221112212212112222111111111111111111111111", "positions_angstrom": [[1.671, 5.692, 11.481], [4.109, 6.675, 7.149], [1.584, 4.051, 7.672], [9.227, 9.544, 11.974], [8.175, 3.526, 11.951], [1.603, 4.159, 10.841], [2.352, 7.379, 5.395], [8.678, 5.124, 7.289], [3.491, 2.046, 9.68], [8.785, 3.538, 9.382], [1.629, 8.667, 6.116], [9.909, 3.079, 15.287], [1.371, 10.317, 12.257], [1.747, 8.77, 9.341], [6.923, 0.27, 11.776], [1.655, 8.47, 7.742], [7.398, 9.168, 8.205], [3.051, 6.663, 11.211], [8.297, 10.444, 11.013], [6.564, 4.956, 13.565], [3.836, 0.393, 5.974], [2.869, 3.189, 7.204], [3.427, 7.169, 12.677], [0.127, 3.354, 7.508], [7.694, 5.054, 12.377], [7.943, 5.652, 5.925], [7.91, 9.407, 5.105], [0.429, 8.725, 10.274], [6.96, 10.434, 7.285], [2.758, 7.723, 10.048], [5.672, 6.67, 7.568], [6.789, 10.482, 5.664], [5.194, 10.15, 5.424], [2.38, 10.24, 9.413], [4.678, 9.619, 12.611], [5.534, 3.272, 6.33], [0.313, 9.173, 11.887], [0.074, 8.82, 5.628], [6.182, 8.06, 8.264], [6.534, 6.389, 6.237], [7.602, 4.289, 5.052], [2.514, 9.981, 5.722], [3.943, 3.288, 5.974], [4.964, 10.439, 10.032], [9.007, 8.393, 5.831], [5.321, 0.18, 11.639], [3.984, 0.674, 7.579], [2.973, 6.073, 6.143], [8.116, 2.613, 6.955], [3.692, 1.853, 5.22], [2.883, 3.523, 11.624], [1.782, 4.329, 9.259], [9.042, 3.619, 7.803], [3.614, 4.779, 5.32], [7.008, 1.477, 5.02], [4.289, 5.837, 10.608], [8.846, 6.849, 5.278], [5.412, 3.593, 10.462], [0.208, 3.448, 11.196], [8.65, 8.45, 7.429], [5.913, 5.393, 8.536], [3.734, 0.549, 9.157], [9.091, 1.339, 10.729], [9.185, 2.941, 10.841], [4.147, 2.726, 10.982], [5.679, 5.155, 10.146], [0.732, 8.019, 12.992], [6.92, 5.671, 11.046], [7.038, 2.917, 5.789], [7.911, 9.674, 9.632], [1.665, 5.462, 6.894], [4.694, 1.65, 12.036], [0.387, 6.095, 23.974], [0.848, 0.786, 18.236], [10.479, 2.742, 18.688], [8.027, 7.837, 21.965], [5.306, 0.841, 22.16], [8.607, 3.985, 15.437], [8.071, 2.585, 23.92], [1.48, 2.539, 20.02], [0.381, 2.596, 23.979], [5.219, 9.637, 18.275], [2.737, 8.02, 19.855], [6.556, 3.91, 15.368], [2.293, 7.375, 16.579], [0.38, 9.598, 23.98], [6.779, 4.336, 23.547], [7.644, 7.77, 19.803], [6.679, 9.63, 19.78], [1.018, 4.728, 18.879], [4.535, 3.942, 14.96], [3.401, 6.168, 20.334], [8.027, 4.334, 21.962], [8.071, 9.582, 23.926], [5.306, 4.341, 22.157], [1.529, 7.847, 23.551], [0.056, 0.843, 22.163], [10.441, 9.252, 18.518], [2.777, 7.852, 21.964], [9.004, 7.667, 18.318], [3.449, 8.556, 18.035], [8.027, 0.833, 21.967], [5.306, 7.844, 22.159], [3.948, 2.435, 20.309], [0.647, 0.556, 16.169], [0.054, 7.846, 22.164], [4.191, 2.592, 22.446], [6.777, 7.837, 23.55], [9.521, 1.46, 15.207], [0.527, 3.722, 14.311], [1.527, 0.846, 23.554], [8.076, 6.081, 23.92], [9.442, 2.59, 22.449], [3.997, 9.609, 20.324], [5.63, 2.589, 23.974], [2.822, 9.598, 23.925], [0.228, 6.283, 16.552], [4.796, 4.44, 19.287], [2.818, 4.256, 19.778], [7.735, 0.937, 19.85], [7.831, 4.278, 19.929], [2.343, 5.738, 15.114], [2.204, 1.102, 15.181], [2.518, 0.785, 19.808], [2.778, 4.344, 21.961], [2.828, 6.096, 23.915], [2.825, 2.599, 23.923], [9.444, 6.09, 22.448], [6.496, 9.738, 16.62], [6.841, 1.878, 15.519], [1.072, 7.416, 18.739], [9.44, 9.593, 22.452], [6.776, 0.836, 23.552], [6.339, 1.072, 18.181], [5.634, 6.09, 23.971], [4.194, 6.093, 22.443], [6.607, 2.654, 20.04], [0.056, 4.341, 22.163], [9.185, 6.07, 20.331], [1.396, 9.584, 20.009], [1.532, 4.344, 23.549], [4.19, 9.593, 22.45], [5.629, 9.589, 23.978], [2.777, 0.85, 21.968], [5.942, 7.677, 18.394], [9.217, 2.599, 20.357], [5.435, 5.836, 17.931], [3.919, 0.802, 18.331], [0.417, 2.869, 16.666], [0.446, 5.934, 13.591], [4.987, 2.588, 18.546], [9.289, 10.009, 16.888], [3.542, 8.081, 15.27], [3.652, 6.045, 17.528], [10.166, 6.008, 18.251], [6.179, 3.796, 17.486], [2.546, 3.381, 15.553], [8.996, 5.862, 12.812], [3.291, 3.203, 17.796], [8.719, 1.572, 18.168], [6.059, 5.897, 16.151], [7.695, 0.653, 16.624], [1.127, 9.098, 16.59], [9.066, 4.382, 18.296], [9.176, 9.678, 20.12], [6.755, 5.902, 19.626], [4.413, 6.166, 14.394], [2.821, 9.373, 13.543]]}, "structure_after_r2SCAN": {"cell_angstrom": [10.5, 10.5, 29.0], "elements": "O O Si O O Si O O O O Si Si O Si O O Si Si Si O Si O O O Si Si O O O O Si Si O O O O Si O O O O O Si O Si Si O Si O O O O Si O O O O O O O O Si O Si Si Si O O Si O O O O O Hf O O O O O O Hf Hf Hf Hf O Hf Hf O O O O O O O Hf O Hf O O O O O O Hf O Hf Hf O O Hf O Hf O O O O O Hf Hf Hf O O Hf O O O Hf O O O Hf Hf O O Hf O O O O Hf Hf O O O O Nb O O Tb Nb O O O Nb O Tb O O O O Nb O O O O Tb Tb", "tags": "100111001101111001110010100101000110100000010100001100010110011111110101211221212111122111112222212112211222112221221111111122221112212212112222111111111111111111111111", "positions_angstrom": [[1.636, 5.729, 11.424], [4.109, 6.675, 7.149], [1.584, 4.051, 7.672], [9.196, 9.588, 11.966], [8.154, 3.567, 11.926], [1.577, 4.184, 10.822], [2.352, 7.379, 5.395], [8.678, 5.124, 7.289], [3.451, 2.066, 9.675], [8.749, 3.564, 9.372], [1.629, 8.667, 6.116], [9.77, 2.96, 14.878], [1.337, 10.338, 12.17], [1.711, 8.81, 9.315], [6.906, 0.349, 11.752], [1.655, 8.47, 7.742], [7.398, 9.168, 8.205], [3.005, 6.7, 11.129], [8.273, 10.486, 10.996], [6.428, 4.964, 13.413], [3.836, 0.393, 5.974], [2.869, 3.189, 7.204], [3.391, 7.27, 12.557], [0.127, 3.354, 7.508], [7.616, 5.089, 12.29], [7.943, 5.652, 5.925], [7.91, 9.407, 5.105], [0.389, 8.724, 10.241], [6.96, 10.434, 7.285], [2.743, 7.759, 9.973], [5.672, 6.67, 7.568], [6.789, 10.482, 5.664], [5.194, 10.15, 5.424], [2.32, 10.29, 9.395], [4.712, 9.674, 12.649], [5.534, 3.272, 6.33], [0.273, 9.193, 11.84], [0.074, 8.82, 5.628], [6.182, 8.06, 8.264], [6.534, 6.389, 6.237], [7.602, 4.289, 5.052], [2.514, 9.981, 5.722], [3.943, 3.288, 5.974], [4.908, 10.455, 10.045], [9.007, 8.393, 5.831], [5.306, 0.216, 11.631], [3.984, 0.674, 7.579], [2.973, 6.073, 6.143], [8.116, 2.613, 6.955], [3.692, 1.853, 5.22], [2.838, 3.536, 11.64], [1.801, 4.333, 9.253], [9.042, 3.619, 7.803], [3.614, 4.779, 5.32], [7.008, 1.477, 5.02], [4.23, 5.826, 10.568], [8.846, 6.849, 5.278], [5.375, 3.603, 10.474], [0.177, 3.485, 11.16], [8.65, 8.45, 7.429], [5.913, 5.393, 8.536], [3.694, 0.568, 9.148], [9.086, 1.367, 10.711], [9.161, 2.968, 10.816], [4.102, 2.742, 10.974], [5.628, 5.156, 10.114], [0.67, 8.05, 12.954], [6.877, 5.706, 10.965], [7.038, 2.917, 5.789], [7.894, 9.689, 9.634], [1.665, 5.462, 6.894], [4.646, 1.672, 12.035], [0.113, 5.967, 23.576], [0.606, 0.656, 17.864], [10.251, 2.615, 18.289], [7.753, 7.708, 21.567], [5.033, 0.713, 21.762], [8.471, 3.855, 15.09], [7.798, 2.456, 23.521], [1.263, 2.428, 19.6], [0.108, 2.467, 23.581], [4.991, 9.502, 17.903], [2.475, 7.882, 19.486], [6.421, 3.809, 15.128], [2.133, 7.248, 16.268], [0.106, 9.47, 23.582], [6.506, 4.207, 23.149], [7.429, 7.669, 19.418], [6.423, 9.518, 19.422], [0.795, 4.592, 18.424], [4.434, 3.834, 14.697], [3.173, 6.036, 19.961], [7.753, 4.205, 21.563], [7.798, 9.453, 23.527], [5.032, 4.212, 21.759], [1.255, 7.718, 23.153], [-0.217, 0.715, 21.765], [10.222, 9.107, 18.092], [2.503, 7.724, 21.566], [8.774, 7.538, 17.907], [3.23, 8.423, 17.712], [7.753, 0.704, 21.569], [5.032, 7.716, 21.761], [3.702, 2.289, 19.915], [0.438, 0.442, 15.772], [-0.219, 7.717, 21.766], [3.917, 2.463, 22.048], [6.504, 7.708, 23.152], [9.409, 1.355, 14.71], [0.424, 3.657, 13.991], [1.253, 0.717, 23.156], [7.802, 5.952, 23.522], [9.169, 2.462, 22.05], [3.726, 9.491, 19.947], [5.356, 2.461, 23.576], [2.549, 9.469, 23.526], [-0.035, 6.152, 16.116], [4.6, 4.286, 18.991], [2.59, 4.144, 19.348], [7.509, 0.787, 19.457], [7.559, 4.12, 19.506], [2.252, 5.647, 14.867], [2.095, 0.921, 14.906], [2.26, 0.644, 19.41], [2.504, 4.216, 21.563], [2.554, 5.968, 23.517], [2.551, 2.471, 23.524], [9.171, 5.962, 22.05], [6.257, 9.602, 16.245], [6.659, 1.764, 15.164], [0.844, 7.26, 18.335], [9.167, 9.464, 22.053], [6.502, 0.708, 23.153], [6.112, 0.926, 17.802], [5.36, 5.961, 23.573], [3.921, 5.964, 22.044], [6.364, 2.48, 19.702], [-0.217, 4.212, 21.765], [8.964, 5.934, 19.912], [1.134, 9.441, 19.607], [1.258, 4.215, 23.151], [3.916, 9.465, 22.051], [5.356, 9.461, 23.579], [2.504, 0.722, 21.569], [5.734, 7.564, 18.072], [8.976, 2.482, 19.951], [5.215, 5.708, 17.68], [3.686, 0.671, 17.946], [0.229, 2.692, 16.282], [0.301, 5.968, 13.514], [4.773, 2.429, 18.21], [9.089, 9.896, 16.457], [3.486, 7.986, 15.117], [3.42, 5.894, 17.282], [9.92, 5.871, 17.828], [6.068, 3.681, 17.264], [2.414, 3.263, 15.174], [8.844, 5.969, 12.758], [3.127, 3.108, 17.409], [8.478, 1.433, 17.762], [5.915, 5.781, 15.945], [7.473, 0.5, 16.227], [0.932, 8.974, 16.257], [8.83, 4.25, 17.891], [8.917, 9.523, 19.721], [6.517, 5.792, 19.343], [4.364, 6.117, 14.161], [2.805, 9.46, 13.5]]}, "notes_on_the_results": {"known_limit": "Where our DFT code holds a lanthanide's 4f shell in the core, it uses pslibrary's PAW files with an added f projector. That projector was set by agreement with VASP, so a repeat in VASP isn't wholly independent. "}, "run_times": ["melt and quench of 2 cells with the learned potential PET-MAD, 64 runs (168 atoms): 2,110 to 5,756 s each on 4 vCPUs (AMD EPYC, Intel Xeon).", "r²SCAN relaxation in our DFT code, 128 runs (168 atoms): 141 to 1,227 s each on 16 vCPUs (AMD EPYC, Intel Xeon).", "HSE06 single point in our DFT code, 4 runs (168 atoms): 643 to 1,823 s each on 16 vCPUs (AMD EPYC, Intel Xeon)."]}